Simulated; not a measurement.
{"property": "core-level binding energies and their shifts (XPS)", "surface": "bare β-Si₃N₄(0001)", "species": "HBr (hydrogen bromide), adsorbed whole. Its Br is bonded to 1 Si of the surface.", "structure_from": "r²SCAN+rVV10 in our DFT code relaxed it, after a search with a learned potential. It's the lowest structure found in which the adsorbate stays whole, but the search also met a lower product of a reaction. In that functional it lies at -0.87 eV from the clean slab and the free adsorbate.", "series": ["Core levels after adsorption of the hydrides of Ge, As, Se and Br on bare β-Si₃N₄(0001), changing the element", "Core levels after adsorption of the hydrogen halides on bare β-Si₃N₄(0001), changing the halogen", "Core levels after adsorption of HBr on β-Si₃N₄(0001), changing how the surface is ended"], "slab": "The slab was cut from the bulk crystal, with five atomic planes. Its lowest layers are held at the bulk's places, and their cut bonds are capped with H. Its top was annealed with the learned potential PET-MAD-S 1.6, and r²SCAN+rVV10 then chose among several forms. Here its cell has 45 Si, 60 N, 19 H and Br in all, on 1.50 nm², which makes 0.67 of the added species per nm². This is the cleaved face, whose threefold Si and twofold N atoms have states in the gap. The crystal's own narrow channels run straight through the slab, to its held back. The clean face is metastable, as a rearranged form of a slab of 123 atoms lies about 1.5 eV lower in r²SCAN+rVV10.", "definition": "A binding energy is the energy that takes one electron out of that atom's core shell, with the other electrons relaxed and the nuclei held, as in the main line of an X-ray photoelectron spectrum (XPS). It counts from the clean face's vacuum level, with the substrate's own lines held where they are on the clean face, as spectra are aligned in practice. A measured spectrum counts from the sample's Fermi level, and so lies several eV lower, so it's the distances between the lines here, the substrate's included, that compare with one. A shift is this line less the other, so that a positive one is a higher binding energy. Its initial-state part is the change in the depth of the shell's Kohn–Sham level without a hole, and its final-state part is the rest, which is negative where the hole is better screened. Satellites, multiplets and vibrations are left out.", "method": "Plane-wave PAW DFT in VASP 6.6.1, in r²SCAN, HSE06 and PBEsol, all on that one structure, with a cutoff of 450 eV, real-space projectors, Gaussian smearing of 0.05 eV, the Γ point, and the Coulomb kernel cut off across the vacuum. The PAW files are Si_GW, N_GW, H and Br_GW. Each energy is the difference of two self-consistent total energies, with and without the hole (ΔSCF). The hole is spherical and has no spin, and the rest of the core is frozen. The runs have no spin. The electron leaves the slab. Our own classical correction turns the thin slab, with a hole in every cell, into a thick solid with one hole. It treats the hole as a charge in a layered dielectric (after Komsa and Pasquarello, Phys. Rev. Lett. 110, 095505, 2013), whose permittivity is the slab's own answer to a field in r²SCAN. With a hole the bands' fillings are held, with few or no empty bands, so VASP's warnings of too few bands and of their order are expected. The energy is minimised until a step gains under 3 meV, or for at most 16 steps (twice, if those still gain over 30), in PBEsol from the ground state's orbitals, and then in each other functional from the last one's. That aims at the state which grows out of the ground state, though where the hole pulls an empty level down, electrons can drift into it. Charges are Bader's, from critic2, and count the hole's own. They're only a rough guide to a shift, since a hole makes its atom's basin swell, and the border between two atoms of one element moves easily. So a species' gain of Bader electrons overstates what the hole draws from the slab, most of all where its atom is bonded to the surface. A bond here is a distance within about 0.4 Å of the sum of two covalent radii.", "scale": "The calculation gives only differences, so each functional is made to match one measured line of each element, which no shift depends on: Br 3d5/2 at 77.36 eV in HBr gas (as given by Beach, 1985); Si 2p3/2 at 107.1 eV in SiH4 gas (our estimate from the 107.3 eV that Ozaki et al., 2016 give for Si 2p, which we take for the doublet's centre); N 1s at 405.52 eV in NH3 gas (as given by Jana and Herbert, 2023).", "known_errors": "Our lab check was on OH, water and small molecules on oxides, half of them on TiO₂. r²SCAN missed 14 measured shifts between two lines of one element in one sample by 0.30 eV on average, or 11% of their mean size (HSE06 by 0.31 eV and PBEsol by 0.29 eV), and by 1.1 at most, and had the right sign in 14 of the 14 of 0.2 eV or more. It missed 4 distances between lines of unlike elements by 0.34 eV on average, or 0.16% (HSE06 by 0.26 eV and PBEsol by 0.53 eV), and by 0.5 at most. That met our own marks. It had no case like this one, with such a species on this sort of substrate, so these values' errors may be larger. On the molecules by which we chose the PAW files, r²SCAN's shifts differed on average from those of all-electron PySCF, whose whole core relaxes, by 0.08 eV for Br (3%; 4 molecules; 0.01 eV in the final-state part alone), 0.18 eV for Si (7%; 6 molecules; 0.11 eV in the final-state part alone) and 0.04 eV for N (1%; 8 molecules; 0.02 eV in the final-state part alone). In tests on a few insulators and semiconductors, a line moved by 0.03 eV on average and 0.16 at most with the holes twice as far apart, at the same coverage (21 holes, in PBEsol); by 0.03 eV on average and 0.10 at most with a thicker slab (9 holes, in PBEsol); by 0.01 eV on average and 0.08 at most with a finer k-mesh (15 holes, in PBEsol); by 0.03 eV on average and 0.13 at most with a cutoff of 600 eV and exact projectors (9 holes, in r²SCAN). Between our thin slabs of one compound, the distance of the substrate's own lines from each other varies by up to about 0.4 eV (0.7 in SrTiO₃). No shift of a surface species from a free molecule was checked against measurements, and such a one also has the error of the face's vacuum level. The lines are for this coverage, and include the field of the species in the other cells. In three PBEsol tests outside metals, a quarter of the coverage moved a line by 0.14 to 0.37 eV, or 14 to 27% of the species' change to the vacuum level. A line also depends on its structure: bonds 0.02 Å shorter moved one molecule's Hf 4f by 0.22 eV.", "substrate": {"about": "Its own lines are of a hole on one atom near the clean slab's middle, which is only 3 Å under its outermost atoms, moved by their initial-state shifts to the mean of that element's atoms there.", "binding_energy_eV": {"Si 2p3/2": {"r²SCAN": 106.81, "HSE06": 106.81, "PBEsol": 106.73}, "N 1s": {"r²SCAN": 402.64, "HSE06": 402.66, "PBEsol": 402.81}}, "standard_deviation_of_those_atoms'_levels_in_r²SCAN_eV": {"Si": 0.15, "N": 0.25}, "electronic_permittivity_in_the_slab's_middle_in_r²SCAN": 4.3, "change_of_the_vacuum_level_from_the_clean_face's_in_r²SCAN_eV": -0.58}, "lines": [{"line": "Br 3d5/2", "atom": "Br1", "which_is": "Br in HBr, bonded to H, and to Si of the surface", "atoms_like_it_with_itself": 1, "bond_lengths_ang": {"H": [1.44], "surface Si": [2.49]}, "height_over_the_clean_face's_outermost_heavy_atom_ang": 1.6, "binding_energy_eV": {"r²SCAN": 77.47, "HSE06": 77.5, "PBEsol": 77.35}, "shifts": [{"from": "free HBr's Br bonded to H", "eV": {"r²SCAN": 0.11, "HSE06": 0.14, "PBEsol": -0.01}, "initial-state_part_in_r²SCAN_eV": 2.21, "final-state_part_in_r²SCAN_eV": -2.1}], "in_r²SCAN": {"bader_charge_without_and_with_the_hole_e": [-0.07, 0.37], "species'_gain_of_bader_electrons_with_the_hole": 0.29, "correction_for_the_hole's_images_already_included_eV": 2.06}}, {"line": "Si 2p3/2", "atom": "Si2", "which_is": "surface Si bonded to 3 N, and to Br of the species", "atoms_like_it_with_itself": 1, "bond_lengths_ang": {"N": [1.61, 1.72, 1.78], "species Br": [2.49]}, "height_over_the_clean_face's_outermost_heavy_atom_ang": -0.3, "binding_energy_eV": {"r²SCAN": 107.18, "HSE06": 107.27, "PBEsol": 107.09}, "shifts": [{"from": "the substrate's own line", "eV": {"r²SCAN": 0.37, "HSE06": 0.46, "PBEsol": 0.36}, "initial-state_part_in_r²SCAN_eV": 0.45, "final-state_part_in_r²SCAN_eV": -0.08}], "in_r²SCAN": {"bader_charge_without_and_with_the_hole_e": [2.93, 2.67], "correction_for_the_hole's_images_already_included_eV": 1.85}}], "agreement_of_the_functionals": {"shifts_whose_sign_they_agree_on": 1, "shifts_whose_sign_they_disagree_on": 0, "other_shifts_within_0.1_eV_of_zero_in_one_or_more": 1, "their_mean_span": "0.13 eV, or 52% of the shifts' mean size"}, "clean_face's_top_atoms'_binding_energies_in_r²SCAN_eV": ["Si bonded to 3 N, 0.5 Å deep: 107.24", "Si bonded to 4 N, 1.6 Å deep: 106.64"], "structure": {"about": "In Å, with z along the outward normal. The atoms with lines are numbered, and the rest of the species and the slab's nearest atoms follow.", "cell_ang": [[13.158, 0.0, 0.0], [-6.579, 11.395, 0.0], [0.0, 0.0, 20.0]], "atoms": ["Br1 0.00 0.00 0.00", "Si2 -0.78 1.29 -1.98", "H -0.09 1.19 0.81", "N -2.39 1.39 -1.87", "N -0.12 0.45 -3.33", "N 0.06 2.82 -1.65", "N 0.07 -1.97 -1.88", "Si -3.29 1.45 -3.26", "Si -0.64 1.23 -4.81", "Si 1.73 2.80 -2.12", "Si -0.75 4.27 -2.13", "Si 0.55 -1.16 -3.29", "N -2.36 1.39 -4.79", "N 0.07 2.82 -4.78", "N 2.54 1.44 -1.87", "N -1.89 4.15 -3.37"]}, "run_times": ["the ground state of a slab in VASP, in PBEsol and then r²SCAN and then HSE06, with its answer to a field (125 atoms): 1,012 s on 16 vCPUs (Intel Xeon).", "a core hole of a slab in VASP, in PBEsol and then r²SCAN and then HSE06, 2 runs (125 atoms): 620 to 991 s each on 16 vCPUs (Intel Xeon)."]}